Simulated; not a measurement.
{"property": "adsorption energy", "adsorbate": "Cu(dmap)2", "adsorbate_name": "bis(1-dimethylamino-2-propoxo)copper", "adsorbate_formula": "C10H24CuN2O2", "surface": "α-cristobalite SiO₂(101) with 4.9 single silanols per nm²", "series": ["Adsorption of compounds of Cu on α-cristobalite SiO₂(101) with 4.9 single silanols per nm², changing the ligands", "Adsorption of Cu(dmap)2 on the metals, nitrides and oxides that meet in selective deposition, changing the surface"], "definition": "The energy of the slab with one adsorbate, less those of the relaxed clean slab and the free adsorbate, so that a negative one means binding. It has no zero-point, thermal or spin–orbit term.", "method": "Plane-wave PAW DFT, with a dipole correction and Gaussian smearing of 0.01 eV, extrapolated to none. r²SCAN+rVV10 relaxed the slabs at a cutoff of 570 eV with the Γ point. rev-vdW-DF2, RPBE-D3, HSE06-D3 and ωB97M-V are self-consistent single points on those structures, at 510 eV (570 for ωB97M-V). D3 is the dftd3 library's, with zero damping for RPBE and Becke–Johnson damping for HSE06. The free adsorbate is in a box, at Γ, relaxed from a conformer that the learned potential OrbMol chose. The DFT code's cutoffs are the middle of a smooth edge, and its single points have its search for lower electronic states. Its runs with the adsorbate are spin-polarised, with the total moment held.", "slab": "The slab was cut from the bulk crystal, with two sheets of tetrahedra. Its lowest layers are held at the bulk's places, and their cut bonds are capped with H. Its top was annealed with the learned potential PET-MAD-S 1.6, and r²SCAN+rVV10 then chose among several forms. Its cell has 64 O, 32 Si and 16 H, and one adsorbate on one side, which is 0.61 per nm².", "search": "The learned potential PET-MAD with D3 and another learned potential proposed poses from 240 starts and 48 further moves. DFT took a few steps in 10 trials, and went on to relax 3. The search was for the whole molecule, and didn't look for its reactions, whose products may lie much lower. Starts were put in contact, so a barrier may lie between the gas and a structure here.", "known_errors": "Against 14 measured energies of small molecules on hydroxylated silica, r²SCAN+rVV10 failed our check. It missed them by 0.51 eV on average (95% of their mean), mostly binding too strongly, and changes between like cases by 0.30 eV (326%). The other methods' errors in the energies were 83% in rev-vdW-DF2, 78% in RPBE-D3, 101% in HSE06-D3 and 93% in ωB97M-V. All but one of those cases set a powder against the best site of a small patch of glass, which has deep hollows and strained Si. They leave out additions across a Si–O bond, by a rule made after the first results. On quartz, the one crystal, r²SCAN+rVV10's error was 5%. None of those adsorbates had Cu. In 76 adsorptions of molecules on silicon and, less often, its oxide and nitride, mostly weak ones, the mean differences from our values corrected to CCSD(T) were 8% (0.05 eV) for r²SCAN+rVV10, 10% for rev-vdW-DF2, 12% for ωB97M-V, 15% for RPBE-D3 and 17% for HSE06-D3. In 70 random cases, two searches that were at least as thorough as this one differed by over 0.05 eV in five (by up to 1.2 eV, or about 50%), and in a sixth only one of them found a minimum with the molecule whole. So a lower structure is missed in a few per cent or more. In 25 cases, 1.3 to 2 times the area moved the energy by 0.02 eV on average (1%), and 0.19 at most. In 27 cases on nine crystalline faces, a slab half as thick again moved it by 0.01 eV on average (1%) and 0.08 at most, but on rutile TiO₂(110) the thickness moved it by up to 0.3 eV (12%).", "adsorption_energy_eV": {"r²SCAN+rVV10": -1.93, "rev-vdW-DF2": -1.76, "RPBE-D3": -1.77, "HSE06-D3": -1.97, "ωB97M-V": -1.91}, "agreement": "The 5 functionals agree on the sign. They span 0.21 eV, or 11% of r²SCAN+rVV10's value.", "log10_of_the_desorption_rate_per_s": {"about": "Only an estimate, which takes the binding energy for the barrier. Its prefactor of 1e16 per second is assumed, and could be off by two or three powers of ten. Each 0.1 eV of error in the energy is about another, and r²SCAN+rVV10 mostly binds too strongly, so the true rate is probably higher, and may lie outside the range. A reaction may come first.", "150 °C": {"r²SCAN+rVV10": -7, "range_over_the_functionals": [-7, -5]}, "300 °C": {"r²SCAN+rVV10": -1, "range_over_the_functionals": [-1, 1]}}, "in_r²SCAN+rVV10": {"geometry": {"about": "A bond here is a distance within 0.4 Å of the sum of two covalent radii, or 0.3 Å with H, and a partial one within about 0.7 Å.", "binding": "Its Cu is near enough to the surface's H for a long or partial bond. It accepts 3 hydrogen bonds.", "bonds_to_the_surface": {"adsorbate Cu (which had bonds to 2 N and 2 O) to surface H (which had bonds to 1 O)": {"ang": [2.31], "bond_index_ICOBI": [null]}}, "hydrogen_bonds_ang": [{"surface O–H···O": 1.52}, {"surface O–H···O": 1.58}, {"surface O–H···O": 1.84}], "height_of_its_lowest_C_over_the_outermost_O_ang": 1.07, "its_most_changed_bonds_free_and_adsorbed_ang": {"Cu–O": [[1.866, 1.905], [1.866, 1.897]], "C–O": [[1.39, 1.422], [1.39, 1.41]], "Cu–N": [[2.045, 2.063], [2.045, 2.041]]}, "largest_move_in_the_slab_but_for_H_ang": {"O": 0.43}, "shortest_distance_to_its_periodic_images_ang": 3.48}, "parts_of_the_energy_eV": {"straining_the_slab": 0.67, "straining_the_adsorbate": 0.28, "between_its_periodic_images_without_the_slab": -0.01, "joining_the_two_in_those_shapes": -2.87}, "rVV10's_term_within_the_whole_eV": -0.64, "bader_charges_e": {"net_on_the_adsorbate's_atoms": 0.17, "at_its_closest_bonds_before_and_after": {"adsorbate Cu (which had bonds to 2 N and 2 O)": [1.05, 1.08], "surface H (which had bonds to 1 O)": [0.62, 0.66]}}, "dipole_of_the_free_adsorbate_debye": 0.17, "shift_of_the_vacuum_level_on_adsorption_eV": -1.28, "moments_muB": {"free_adsorbate": 1.0, "clean_slab": 0.0, "slab_with_the_adsorbate": 1.0, "of_which_on_the_adsorbate_by_hirshfeld": 0.94}, "other_relaxed_structures": [{"binding": "No atom of it is within bonding distance of the surface. It accepts 2 hydrogen bonds.", "energy_from_the_same_zero_eV": -1.88}], "structure": {"about": "In Å, from the slab's nearest atom, with z along the outward normal.", "cell_ang": [[12.857, 0.0, 0.0], [-2.052, 12.692, 0.0], [0.0, 0.0, 32.0]], "adsorbate": ["Cu -1.60 1.08 1.26", "O 0.16 0.40 1.45", "C 1.14 1.38 1.71", "C 2.49 0.94 1.17", "C 0.71 2.69 1.05", "N -0.74 2.93 1.28", "C -0.98 3.44 2.64", "C -1.26 3.88 0.29", "H 1.23 1.53 2.80", "H 2.43 0.77 0.09", "H 3.26 1.69 1.36", "H 2.80 0.00 1.64", "H 0.85 2.60 -0.03", "H 1.29 3.55 1.40", "H -0.50 4.42 2.77", "H -0.58 2.75 3.38", "H -2.05 3.55 2.79", "H -1.16 3.45 -0.71", "H -2.31 4.07 0.49", "H -0.70 4.82 0.32", "O -3.38 1.53 0.74", "C -4.23 1.06 1.79", "C -5.69 1.27 1.45", "C -3.91 -0.41 2.02", "N -2.44 -0.59 2.12", "C -2.00 -1.84 1.49", "C -2.00 -0.55 3.52", "H -4.00 1.63 2.71", "H -5.92 2.33 1.36", "H -6.33 0.86 2.24", "H -5.94 0.77 0.51", "H -4.41 -0.80 2.92", "H -4.26 -0.98 1.16", "H -0.92 -1.90 1.54", "H -2.44 -2.71 1.99", "H -2.31 -1.84 0.44", "H -0.91 -0.57 3.55", "H -2.36 0.36 4.00", "H -2.39 -1.41 4.08"], "nearest_atoms_of_the_slab": ["H 0.00 0.00 0.00", "H -3.99 2.66 -0.18", "H -3.76 0.37 -0.63", "O -4.17 -0.42 -1.04", "O 0.97 1.69 -2.14", "H -6.63 2.98 -0.87", "O -0.40 -0.25 -0.91", "H -0.35 -2.43 -1.04", "O -4.50 3.33 -0.72", "O -2.83 4.95 -2.10", "O -1.62 1.52 -2.52", "O 1.38 6.01 -1.04", "O -0.32 5.06 -2.83", "O -0.22 -3.39 -1.13", "O -7.56 2.95 -1.15", "Si -0.28 0.65 -2.24", "Si -4.09 3.93 -2.16", "Si 2.00 2.50 -3.09", "O 2.07 4.06 -2.71", "O 3.48 1.91 -2.82", "O -3.33 -2.31 -2.66", "Si -1.78 5.71 -3.06", "O -6.99 0.88 -2.73", "H 2.26 6.29 -0.77", "Si 1.23 5.44 -2.55", "O 2.05 -1.58 -2.57", "Si -4.19 -0.94 -2.56", "O -3.79 2.77 -3.25"]}}, "orbital_levels_from_the_vacuum_eV": {"about": "A thin slab's edges differ from a thick crystal's, and may be those of either face. An empty level within 1.2 eV of the vacuum is left out.", "r²SCAN+rVV10": {"clean_slab_over_the_whole_zone": {"highest_filled": -8.31, "lowest_empty": -1.59}, "free_adsorbate": {"highest_filled": -3.94, "lowest_empty": -2.16}, "with_the_adsorbate_on_the_mesh": {"highest_filled": -4.54, "lowest_empty": -2.8, "shares_of_those_on_the_adsorbate": [0.98, 0.98]}}, "HSE06": {"clean_slab_over_the_whole_zone": {"highest_filled": -9.17, "lowest_empty": -1.4}, "free_adsorbate": {"highest_filled": -5.06}, "with_the_adsorbate_on_the_mesh": {"highest_filled": -5.65, "lowest_empty": -1.85, "shares_of_those_on_the_adsorbate": [0.97, 0.98]}}}, "runs_below": "They are those on the slab with its adsorbate, and any that ran out of memory. The references' had like inputs, and are left out with their warnings. The first steps were stopped after six on purpose, which the DFT code can call a failure.", "run_times": ["relaxations with a learned potential, and not DFT (151 atoms): 62 s on one shared H100.", "search for poses with the learned potential PET-MAD-S 1.6.0 and D3 (151 atoms): 2,347 s on 16 vCPUs (AMD EPYC).", "r²SCAN+rVV10 first steps from several poses in the DFT code, 3 runs (151 atoms): 613 to 1,423 s each on 8 vCPUs (AMD EPYC).", "r²SCAN+rVV10 relaxation (151 atoms): 487 s on 8 vCPUs (AMD EPYC).", "run in the DFT code that needed more memory, 4 runs: 78 to 143 s each on 8 vCPUs (AMD EPYC).", "r²SCAN+rVV10 relaxation, 2 runs (151 atoms): 72 to 148 s each on 16 vCPUs (AMD EPYC).", "r²SCAN+rVV10 single point, 2 runs (151 atoms): 119 to 259 s each on 16 vCPUs (AMD EPYC).", "rev-vdW-DF2 and RPBE single points (151 atoms): 368 s on 8 vCPUs (AMD EPYC).", "HSE06 single point (151 atoms): 24 s on one H200.", "ωB97M-V single point (151 atoms): 60 s on one H200."]}